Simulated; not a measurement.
{"formula": "AcAgHg2F8", "space_group": "I-4m2", "property": "electric field gradients and quadrupole couplings", "method": {"name": "r²SCAN", "program": "dft", "known_error": "These runs use's own PAW data, which differ from the ground state's."}, "notes": ["The gradients are for atoms at rest. Vzz is the tensor's principal value of largest size. A coupling is the size of eQVzz/h, for the isotope's tabulated quadrupole moment Q (Stone, IAEA, INDC(NDS)-0833, 2021). A site's number counts its element's sites in the structure's order.", "Spin–orbit coupling is left out, which can move the gradients at and beside Hg. In our tests it moved some heavy elements' by next to nothing, and Bi's in Bi₂Se₃ by over half.", "The remaining notes are on the crystal's structure and ground state.", "r²SCAN puts Cu's and Ag's filled d levels too high, so such a compound's gap is typically 1 to 2 eV too narrow, and can close.", "With spin–orbit coupling a gap in r²SCAN is usually too narrow, so it needn't be nearer the real one than the gap without."], "caution": "Some of these results are doubtful; see the notes after them.", "structure": {"cell": {"a": 5.744, "c": 11.277}, "sites": [["Ag", "2a", 0, 0, 0], ["Hg", "2b", 0, 0, 0.5], ["Hg", "2c", 0, 0.5, 0.25], ["Ac", "2d", 0, 0.5, 0.75], ["F", "16j", 0.2352, 0.2463, 0.3733]], "relaxed_in": "r²SCAN", "starting_structure": "a calculated one from the Alexandria database"}, "values": {"sites": {"Ag": {"Vzz_1e21_V_per_m2": 1.36, "asymmetry": 0.0}, "Hg1": {"Vzz_1e21_V_per_m2": -1.37, "asymmetry": 0.0, "Vzz_axis": "along c", "isotope": "201Hg", "quadrupole_coupling_size_MHz": 12.9, "highest_NQR_line_MHz": 6.43}, "Hg2": {"Vzz_1e21_V_per_m2": -0.03, "asymmetry": 0.0, "Vzz_axis": "along c", "isotope": "201Hg", "quadrupole_coupling_size_MHz": 0.278, "highest_NQR_line_MHz": 0.139}, "Ac": {"Vzz_1e21_V_per_m2": 10.1, "asymmetry": 0.0}, "F": {"Vzz_1e21_V_per_m2": 3.31, "asymmetry": 0.93}}}, "ground_state": {"method": "r²SCAN", "program": "dft", "energy_above_hull_meV_per_atom": 56, "magnetic_order": "none"}, "notes_on_the_results": {"notes": ["We haven't compared a gradient at Hg1, Hg2 and Ac with measurement, so the known error doesn't cover it.", "Where the asymmetry is near 1, Vzz's sign and axis say little."]}, "run_times": {"this_property": ["r²SCAN single point with electric field gradients (12 atoms, 200 k-points): 18 s on 4 vCPUs (Intel Xeon)."]}}